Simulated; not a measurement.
{"formula": "Ni4RhPt4", "space_group": "I4/mmm", "property": "orbital make-up of the electronic states", "method": {"name": "r²SCAN, with Löwdin's projections of the states", "program": "our DFT code", "known_error": "In our tests on 61 crystals, our DFT code and VASP agreed within 0.05 eV on a centre and 1 point on a share nine times in ten, but another choice of orbitals often changes a share by 10 to 60% of itself, and typically moves a centre by 0.1 eV, or by 0.3 for an early metal's d and 0.7 for a metal's p."}, "notes": ["Our DFT code projects the states on free atoms' orbitals, made orthogonal by Löwdin's method, and our own script averages over energy, so counts and shares are approximate.", "A shell's centre is the mean energy of the middle 80% of its filled states, over all its element's atoms, and its marks are the means around their 10% and 90% points. Its count includes its share of the bonds, so a formally empty shell has one too.", "Energies are from the Fermi level, and states are counted down to −12 eV. A shell may have gaps between its marks, so its centre is a mean and needn't be a level. Weight in a distant band can pull a mark far out, and the centre too.", "Densities of states are of both spins, and are converged to about 5%, except beside narrow peaks and in dips. Those at the Fermi level are averaged over about 0.1 eV, so beside a steep edge they take in its tail.", "The rest of the states lies in shells that aren't named, such as most elements' outer s, or in no orbital, as between the atoms. Most metals' empty p shells aren't projected on, so their neighbours' counts and shares take in part of that weight.", "These states are calculated without spin–orbit coupling, which would split Pt 5d.", "The remaining notes are on the crystal's structure and ground state.", "The magnetic orders were compared without spin–orbit coupling, which is strong on Rh, and can change which is lowest.", "r²SCAN can give a metal moments that are too large, or that the real one lacks, and can choose the wrong order."], "structure": {"cell": {"a": 8.03, "c": 3.708}, "sites": [["Ni", "8h", 0.3361, 0.3361, 0], ["Rh", "2a", 0, 0, 0], ["Pt", "8i", 0.324, 0, 0]], "relaxed_in": "r²SCAN", "starting_structure": "a calculated one from the Alexandria database"}, "values": {"filled_shells": {"Ni 3d": {"electrons_per_atom": 8.7, "centre_eV": -2.21, "lower_mark_eV": -4.4, "upper_mark_eV": -0.7}, "Rh 4d": {"electrons_per_atom": 8.2, "centre_eV": -3.18, "lower_mark_eV": -5.6, "upper_mark_eV": -0.7}, "Pt 5d": {"electrons_per_atom": 9.0, "centre_eV": -3.67, "lower_mark_eV": -6.1, "upper_mark_eV": -0.9}}, "states_at_the_fermi_level_per_eV_per_atom": 0.94, "mean_states_per_eV_per_atom_in_ranges_from_the_fermi_level": {"−1.5 to 0 eV": 1.5, "−0.3 to 0 eV": 0.82, "0 to 0.3 eV": 1.16, "0 to 1.5 eV": 0.68}, "shares_at_the_fermi_level_percent": {"Ni 3d": 52, "Pt 5d": 27, "Rh 4d": 13, "the rest": 8}, "states_at_the_fermi_level_per_eV_per_atom_of_its_element": {"Ni 3d": 1.11, "Rh 4d": 1.06, "Pt 5d": 0.58}}, "ground_state": {"method": "r²SCAN", "program": "our DFT code", "energy_above_hull_meV_per_atom": 42, "magnetic_order": "ferromagnetic"}, "notes_on_the_results": {"notes": ["Within 1.5 eV of the Fermi level the density of states, per eV and atom and averaged over about 0.1 eV, is highest (2.11) at −1.30 eV. Within 1.5 eV of the Fermi level it is lowest (0.26) at +1.30 eV."]}, "run_times": {"this_property": ["Our DFT code, r²SCAN single point with density of states (9 atoms, 11×11×11 k-mesh, 20×20×20 k-mesh for the density of states, spin-polarised): 96 s on 16 vCPUs (AMD EPYC)."]}}